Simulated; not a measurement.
{"formula": "KYSnSe4", "space_group": "P2_1", "property": "electric field gradients and quadrupole couplings", "method": {"name": "r²SCAN+rVV10", "program": "dft", "known_error": "In our tests on 74 crystals, 83 quadrupole couplings of various elements lay typically 10% from the measured ones, and within 25% four times in five, though small ones can be far off."}, "notes": ["The gradients are for atoms at rest. Vzz is the tensor's principal value of largest size. A coupling is the size of eQVzz/h, for the isotope's tabulated quadrupole moment Q (Stone, IAEA, INDC(NDS)-0833, 2021). A site's number counts its element's sites in the structure's order.", "Spin–orbit coupling is left out, which can move the gradients at and beside Sn. In our tests it moved some heavy elements' by next to nothing, and Bi's in Bi₂Se₃ by over half.", "The remaining notes are on the crystal's structure and ground state.", "The gap in r²SCAN+rVV10 is typically 20 to 30% too narrow, by our tests."], "caution": "The crystal's structure or ground state is in some doubt; see the notes after the results.", "structure": {"cell": {"a": 6.937, "b": 7.129, "c": 8.817, "beta": 107.68}, "sites": [["K", "2a", 0.2604, 0, 0.4419], ["Y", "2a", 0.2724, -0.0068, 0.947], ["Sn", "2a", 0.2695, 0.4661, 0.1751], ["Se", "2a", 0.038, 0.3737, 0.9059], ["Se", "2a", 0.0532, 0.4437, 0.3526], ["Se", "2a", 0.4592, 0.715, 0.7779], ["Se", "2a", 0.5044, 0.7439, 0.2097]], "relaxed_in": "r²SCAN+rVV10", "starting_structure": "a guess, made by putting other elements into a known structure and scaling its cell"}, "values": {"sites": {"K": {"Vzz_1e21_V_per_m2": 0.6, "asymmetry": 0.64, "Vzz_axis": "at 46° to its shortest bond (to Se)", "isotope": "39K", "quadrupole_coupling_size_MHz": 0.876, "highest_NQR_line_MHz": 0.467}, "Y": {"Vzz_1e21_V_per_m2": -3.57, "asymmetry": 0.65}, "Sn": {"Vzz_1e21_V_per_m2": 6.16, "asymmetry": 0.77}, "Se1": {"Vzz_1e21_V_per_m2": 26.2, "asymmetry": 0.37}, "Se2": {"Vzz_1e21_V_per_m2": 33.1, "asymmetry": 0.25}, "Se3": {"Vzz_1e21_V_per_m2": 24.5, "asymmetry": 0.15}, "Se4": {"Vzz_1e21_V_per_m2": 29.9, "asymmetry": 0.04}}}, "ground_state": {"method": "r²SCAN+rVV10", "program": "dft", "energy_above_hull_meV_per_atom": 61, "magnetic_order": "none"}, "notes_on_the_results": {"notes": ["The remaining notes are on the crystal's structure and ground state.", "The crystal's relaxation moved far from the starting structure."]}, "run_times": {"this_property": ["r²SCAN+rVV10 single point with electric field gradients (14 atoms, 96 k-points): 31 s on 16 vCPUs (Intel Xeon)."]}}